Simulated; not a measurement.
{"formula": "KCaP3O9", "space_group": "P-6c2", "property": "Bader charges", "method": {"name": "r²SCAN, with Bader's analysis of the density", "program": "our DFT code", "known_error": "In our tests on over 100 crystals, our DFT code's and VASP's mean charges of an element differed by 0.01 e in the median, and by about 0.3 e at most, in perchlorates, where our DFT code's match a calculation with all the electrons."}, "notes": ["Sites are numbered by element in the order of the structure's list, and are given only where an element's atoms differ by 0.05 e or more.", "A Bader charge is not an oxidation state: in a salt it's usually smaller, and in an alloy it also counts how the atoms share the space.", "Our own script averages the atoms' charges, and gives any maximum of the density on a bond between two like atoms of a non-metal or metalloid to those atoms.", "The remaining notes are on the crystal's structure and ground state.", "The gap in r²SCAN is typically 20 to 30% too narrow, by our tests."], "structure": {"cell": {"a": 6.813, "c": 10.429}, "sites": [["K", "2a", 0, 0, 0], ["Ca", "2c", "1/3", "2/3", 0], ["P", "6k", 0.4352, 0.0641, 0.25], ["O", "6k", 0.4402, 0.3016, 0.25], ["O", "12l", 0.0541, 0.3845, 0.1275]], "relaxed_in": "r²SCAN", "starting_structure": "a measured one from the Crystallography Open Database"}, "values": {"mean_charges_e": {"K": 0.9, "Ca": 1.68, "P": 3.88, "O": -1.58}, "charges_of_unlike_sites_e": {"O1": -1.62, "O2": -1.56}, "mean_basin_volumes_Å3": {"K": 21.0, "Ca": 11.9, "P": 2.9, "O": 17.9}}, "ground_state": {"method": "r²SCAN", "program": "our DFT code", "energy_above_hull_meV_per_atom": 1, "magnetic_order": "none"}, "notes_on_the_results": {"notes": ["The basins leave out 3% of the cell, where the density is under 0.001 electrons per bohr³."]}, "run_times": {"this_property": ["Our DFT code, r²SCAN single point with Bader charges (28 atoms, 144 k-points): 62 s on 4 vCPUs (AMD EPYC)."]}}